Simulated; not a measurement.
{"material": "amorphous Si₅₇Al₄₃ oxynitride with 10% N", "nominal_atomic_percent": {"Al": 15.93, "N": 6.3, "O": 56.67, "Si": 21.11}, "how_its_cells_were_made": "The learned potential PET-MAD-S 1.6 cooled 6 melts of about 101 atoms (starting temperature 3900 to 4200 K) at 86 to 93 K/ps, with its pressure corrected to DFT's, to 45% of their starting temperature, and then to 300 K in a few ps. VASP, in r²SCAN+rVV10 without spin, then relaxed each glass's atoms and volume at 0 K. Springs kept the hot anions from pairing. So fast a quench leaves more disorder than a real glass has, and the composition may really crystallise or unmix.", "cells": 6, "density": {"method": "The volume that VASP's r²SCAN+rVV10 gave after the learned potential's quench.", "known_error": "It was 4% from the measured density (root mean square) in 45 oxide glasses and dense films.", "g_per_cm3": 2.7}, "thermal_conductivity": {"method": "Calculated by the harmonic theory of Allen and Feldman, in r²SCAN+rVV10 without spin, by our plane-wave PAW DFT code. That relaxed each cell's atoms again at its volume, to 0.003 eV/Å, and found its force constants by perturbation theory, at 500 eV and Γ. They were interpolated to 4×4×4 wavevectors, with the long-ranged forces of the Born charges. A mode's diffusivity sums its couplings to the others by the heat flux, and we gave that sum's delta function a Gaussian's standard deviation of 1.5 to 1.6 meV, which is four spacings of the lower half of the modes. The modes have Bose–Einstein statistics, and the structure is frozen at every temperature. Anharmonicity, the long free paths of sound waves, any electrons' heat and a film's interfaces are left out.", "known_error": "It usually reads low, and it failed its check on films. For about 55 bulk oxide glasses at room temperature, it gave a median 0.8 of the measured value, and 0.65 to 1.1 for eight in ten. About a quarter of those were measured as diffusivities, which we multiplied by our own heat capacities. For 19 oxide and nitride films the median was 0.8 too, but that range was 0.5 to 1.6, and it predicted the changes between one laboratory's films no better than assuming none. In–Zn and In–Ga–Zn oxides read 0.45 to 0.75, and no oxide of Hf or Zr could be checked. Other temperatures are nearly unchecked, and the cold values can be much lower still, as Si₃N₄'s was at 100 K.", "numerical_tests": "In tests on three to fourteen oxide cells each, other k-points, a higher cutoff or HSE06 moved the value at 300 K by under 2%. Twice the atoms moved Al₂O₃'s by 2%, and SiO₂'s by −1 ± 8%. VASP's force constants, with our own sum, agreed within 3% in two cells.", "at_300_k_w_per_m_k": 1.08, "its_standard_error_over_the_cells": 0.01, "by_cell_at_300_k_w_per_m_k": {"1": 1.06, "2": 1.11, "3": 1.12, "4": 1.07, "5": 1.03, "6": 1.08}, "thermal_diffusivity_at_300_k_mm2_per_s": 0.531, "by_temperature_w_per_m_k": {"100 K": 0.47, "150 K": 0.698, "200 K": 0.865, "250 K": 0.987, "300 K": 1.08, "400 K": 1.2, "500 K": 1.27, "600 K": 1.32}}, "minimum_thermal_conductivity": {"method": "Cahill and Pohl's formula, for comparison, with the speeds of sound from Voigt's averages of VASP's r²SCAN+rVV10 elastic constants. For those a learned potential proposed how the ions follow a strain.", "known_error": "For about 75 oxides and nitrides, the value at 300 K was a median 1.0 times the measured one, and 0.7 to 1.6 for eight in ten. Such cells' Young's moduli average about a fifth under the measured ones, so the speeds are probably a tenth low.", "longitudinal_and_transverse_speeds_km_per_s": [7.02, 4.07], "at_300_k_w_per_m_k": 1.3, "at_high_temperature_w_per_m_k": 1.6}, "thermodynamics": {"method": "Our harmonic sums over the same r²SCAN+rVV10 modes of our DFT code, at constant volume.", "known_error": "They weren't checked against measurements. They leave out anharmonicity, expansion, the glass transition and the configurational entropy.", "heat_capacity_j_per_g_k": {"100 K": 0.241, "150 K": 0.401, "200 K": 0.54, "250 K": 0.656, "300 K": 0.752, "400 K": 0.893, "500 K": 0.987, "600 K": 1.05}, "vibrational_entropy_at_300_k_j_per_k_and_mole_of_atoms": 13.3, "zero_point_energy_mev_per_atom": 99.9}, "vibrations": {"method": "Our sums over the same harmonic r²SCAN+rVV10 modes and Allen–Feldman diffusivities of our DFT code, with the cells pooled. A participation ratio is 1 where all atoms share a mode's energy equally.", "known_error": "They weren't checked against measurements. In four cells of various glasses, VASP's wavenumbers agreed within about 5 cm⁻¹ (root mean square). So small a cell describes the lowest band poorly, and overstates a localised mode's participation ratio.", "columns": ["per cent of the modes", "their mean diffusivity in mm²/s", "per cent of the conductivity at 300 K", "their mean participation ratio at Γ", "per cent of the infrared intensity at Γ, by the Born charges of every cell"], "by_wavenumber_per_cm": {"0 to 100": [3.6, 1.071, 12.0, 0.43, 0.2], "100 to 200": [11.4, 0.737, 24.9, 0.49, 1.1], "200 to 300": [13.2, 0.621, 22.5, 0.47, 2.6], "300 to 400": [13.5, 0.511, 17.0, 0.48, 5.7], "400 to 500": [11.5, 0.39, 9.6, 0.46, 9.3], "500 to 600": [8.5, 0.353, 5.4, 0.4, 7.3], "600 to 700": [7.4, 0.335, 3.6, 0.34, 8.5], "700 to 800": [7.9, 0.261, 2.4, 0.3, 11.2], "800 to 900": [5.5, 0.174, 0.9, 0.19, 10.7], "900 to 1000": [4.8, 0.132, 0.4, 0.12, 12.7], "1000 to 1100": [6.7, 0.19, 0.7, 0.14, 18.1], "1100 to 1200": [4.8, 0.234, 0.4, 0.13, 10.4], "1200 to 1300": [1.2, 0.191, 0.1, 0.05, 2.2]}}, "dielectric_response": {"method": "Perturbation theory in r²SCAN+rVV10 by our DFT code, on a shifted 2×2×2 mesh, with the ions' part from the harmonic modes at Γ. One soft mode can dominate that part in a cell, so these are medians over every cell.", "known_error": "These weren't themselves checked against measurements. In 356 oxide cells both constants were a median 2% above those of a method in VASP, whose static constant erred by about 25% against measured oxides. That one was 1.6 to 1.8 times too high for five of nine films with much La or Zr, and only 0.4 to 0.6 of the four highest measured constants, those of Nb₂O₅, SrTa₂O₆, LaLuO₃ and a bismuth borate.", "electronic_dielectric_constant": 2.61, "static_dielectric_constant": 6.09, "mean_born_charges_e": {"Al": 2.74, "N": -2.02, "O": -1.73, "Si": 3.2}}, "run_times": ["r²SCAN+rVV10 relaxation, perturbation theory with a field and Allen–Feldman sums in our DFT code, 6 runs (100 to 105 atoms): 348 to 447 s each on 16 vCPUs (AMD EPYC)."]}